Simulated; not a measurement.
{"formula": "C16H11MnN4O3", "space_group": "P-1", "property": "band gap", "method": {"name": "HSE06, without phonons or spin–orbit coupling, but for the values that name the coupling", "program": "dft", "known_error": ""}, "notes": ["Coordinates of k are in the reciprocal axes of the conventional cell."], "values": {"band_gap_eV": 3.45, "gap_type": "indirect", "valence_top_at": "zone-boundary point k = (0.5, −0.5, 0.5)", "conduction_bottom_at": "zone-boundary point k = (0, 0.5, −0.5)", "least_direct_gap_eV": 3.5, "least_direct_gap_at": "zone-boundary point k = (0, 0.5, −0.5)", "band_gap_with_spin_orbit_eV": 3.45}, "structure": {"cell": {"a": 5.76, "b": 9.537, "c": 13.571, "alpha": 105.28, "beta": 95.23, "gamma": 102.67}, "sites": [["Mn", "2i", 0.2291, 0.2938, 0.0959], ["C", "2i", 0.0008, 0.3186, 0.2135], ["C", "2i", 0.0421, 0.3227, -0.0044], ["C", "2i", 0.0685, 0.8311, 0.8542], ["C", "2i", 0.1282, 0.1032, 0.152], ["C", "2i", 0.2411, 0.3415, 0.2615], ["C", "2i", 0.2846, 0.9339, 0.3466], ["C", "2i", 0.2823, 0.5732, 0.4032], ["C", "2i", 0.2879, 0.8345, 0.5875], ["C", "2i", 0.2954, 0.0655, 0.4254], ["C", "2i", 0.2994, 0.9646, 0.6658], ["C", "2i", 0.3236, 0.2109, 0.2235], ["C", "2i", 0.3861, 0.1972, 0.0064], ["C", "2i", 0.439, 0.4686, 0.1146], ["C", "2i", 0.4825, 0.6834, 0.4597], ["C", "2i", 0.4909, 0.9206, 0.3011], ["C", "2i", 0.4931, 0.8196, 0.5418], ["O", "2i", 0.0795, 0.6602, 0.0703], ["O", "2i", 0.4229, 0.4174, 0.87], ["O", "2i", 0.4877, 0.1302, 0.9495], ["N", "2i", 0.0739, 0.8223, 0.3116], ["N", "2i", 0.3189, 0.3563, 0.5752], ["N", "2i", 0.3721, 0.473, 0.3374], ["N", "2i", 0.3843, 0.483, 0.6488], ["H", "2i", 0.044, 0.1924, 0.639], ["H", "2i", 0.0832, 0.7262, 0.2608], ["H", "2i", 0.1105, 0.6028, 0.7715], ["H", "2i", 0.0917, 0.5586, 0.4045], ["H", "2i", 0.1319, -0.0095, 0.1104], ["H", "2i", 0.1221, 0.7461, 0.5621], ["H", "2i", 0.138, 0.0775, 0.4616], ["H", "2i", 0.1423, 0.9781, 0.7017], ["H", "2i", 0.2418, 0.8847, 0.9016], ["H", "2i", 0.4967, 0.1951, 0.2484], ["H", "2i", 0.4858, 0.8196, 0.2401]], "relaxed_in": "r²SCAN+rVV10", "starting_structure": "a measured one from the Crystallography Open Database"}, "ground_state": {"method": "r²SCAN+rVV10", "program": "dft", "energy_above_hull_meV_per_atom": 294, "band_gap_eV": 2.55, "magnetic_order": "none"}, "notes_on_the_results": {"notes": ["Spin–orbit coupling doesn't change the gap in r²SCAN on this structure, and so is taken not to change HSE06's.", "The remaining notes are on the crystal's structure and ground state.", "Its volume ends 5% smaller than in the measured structure from which it began. The calculation leaves out thermal and zero-point expansion."]}, "run_times": {"this_property": ["HSE06 single point with band energies (70 atoms, 16 k-points, bands at 5 k-points): 64 s on 32 vCPUs (AMD EPYC).", "r²SCAN single point, 2 runs (70 atoms): 6 s (16 k-points) and 15 s (72 k-points) on 16 vCPUs (AMD EPYC).", "r²SCAN single point with band energies, 3 runs (70 atoms, 16 k-points): from 13 s (bands at 30 k-points) to 20 s (bands at 60 k-points) on 16 vCPUs (AMD EPYC), summing to 51 s.", "r²SCAN+SOC single point with band energies (70 atoms, 16 k-points, with a search for the band edges over many further k-points): 26 s on 16 vCPUs (AMD EPYC).", "Together these used 60 vCPU-minutes.", "Of these, the runs added for a study of the band edges with spin–orbit coupling (methods run: r²SCAN, r²SCAN+SOC) used 26 vCPU-minutes.", "A calculation may also rest on runs that weren't added for it."]}}